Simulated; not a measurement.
{"formula": "AlTaO4", "space_group": "I4_1md", "property": "electric field gradients and quadrupole couplings", "method": {"name": "r²SCAN", "program": "dft", "known_error": "In our tests on 74 crystals, 83 quadrupole couplings of various elements lay typically 10% from the measured ones, and within 25% four times in five, though small ones can be far off."}, "notes": ["The gradients are for atoms at rest. Vzz is the tensor's principal value of largest size. A coupling is the size of eQVzz/h, for the isotope's tabulated quadrupole moment Q (Stone, IAEA, INDC(NDS)-0833, 2021). A site's number counts its element's sites in the structure's order.", "Spin–orbit coupling is left out, which can move the gradients at and beside Ta. In our tests it moved some heavy elements' by next to nothing, and Bi's in Bi₂Se₃ by over half.", "The remaining notes are on the crystal's structure and ground state.", "In a wide-gap oxide of Ti, V, Nb, Ta, Mo or W, the gap in r²SCAN is typically 0 to 15% below the measured edge of absorption, by our tests."], "caution": "Some of these results are doubtful; see the notes after them.", "structure": {"cell": {"a": 6.468, "c": 5.914}, "sites": [["Al", "4a", 0, 0, 0], ["Ta", "4a", 0, 0, 0.4895], ["O", "8b", 0, 0.1941, 0.7623], ["O", "8b", 0, 0.1997, 0.2486]], "relaxed_in": "r²SCAN", "starting_structure": "a calculated one from the Alexandria database"}, "values": {"sites": {"Al": {"Vzz_1e21_V_per_m2": 0.3, "asymmetry": 0.12, "Vzz_axis": "at right angles to c (towards a neighbouring O)", "isotope": "27Al", "quadrupole_coupling_size_MHz": 1.05, "highest_NQR_line_MHz": 0.313}, "Ta": {"Vzz_1e21_V_per_m2": 18.0, "asymmetry": 0.67, "isotope": "181Ta", "quadrupole_coupling_size_MHz": 1382, "highest_NQR_line_MHz": 282}, "O1": {"Vzz_1e21_V_per_m2": -3.54, "asymmetry": 0.46, "isotope": "17O", "quadrupole_coupling_size_MHz": 2.19, "highest_NQR_line_MHz": 0.633}, "O2": {"Vzz_1e21_V_per_m2": 3.79, "asymmetry": 0.85, "isotope": "17O", "quadrupole_coupling_size_MHz": 2.35, "highest_NQR_line_MHz": 0.636}}}, "ground_state": {"method": "r²SCAN", "program": "dft", "energy_above_hull_meV_per_atom": 42, "magnetic_order": "none"}, "notes_on_the_results": {"notes": ["Among the atoms of Al, Vzz lies along 2 different directions.", "By Löwdin's projections, Al's p orbital along the axis of Vzz holds 0.43 electrons, and the two across it 0.42 each on average. These counts move charge from anions to cations, so they compare only between sites with like neighbours, and to about 0.03 electron. In our tests an imbalance of under 0.2 electron followed the gradient poorly.", "Where the asymmetry is near 1, Vzz's sign and axis say little.", "The remaining notes are on the crystal's structure and ground state.", "The crystal lies 42 meV per atom above another structure of this formula, a measured one (COD 9004254) in space group Pbcn."]}, "run_times": {"this_property": ["r²SCAN single point with electric field gradients (12 atoms, 7×7×7 k-mesh): 9 s on 4 vCPUs (AMD EPYC).", "r²SCAN single point (12 atoms, 7×7×7 k-mesh): 10 s on 4 vCPUs (AMD EPYC).", "Together these used 76 vCPU-seconds."]}}